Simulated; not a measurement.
{"formula": "MoN", "space_group": "P6_3mc", "property": "relaxed structure and ground state", "method": {"name": "B3LYP", "program": "dft", "in_general": "The crystal is relaxed with density functional theory in a plane-wave PAW code, using B3LYP, a hybrid functional that was fitted to molecules, with a fifth of exact exchange, with spin. DFT starts from a learned potential's guess (PET-MAD or PET-OMat) where that lies near the starting structure, and from the starting structure too where the guess goes far. A few collinear magnetic orders are tried wherever a moment survives, and the relaxation keeps the starting symmetry unless such an order lowers it. All this is at 0 K, for perfectly ordered crystals, without zero-point energy, spin–orbit coupling, a Hubbard U or long-range dispersion forces. Here r²SCAN relaxes each crystal first and searches its magnetic orders. B3LYP then relaxes it again on a coarser k-mesh, and its energy is corrected to the usual mesh by the change that r²SCAN shows between the two. In HSE06, where we tested it, that leaves an error of about 2 meV per atom in an insulator, and up to 20 in a metal. Where both functionals give a crystal no moments and a gap of over 0.15 eV, and r²SCAN shows that the coarser mesh displaces its structure, that is corrected in the same way."}, "notes": ["B3LYP began from r²SCAN's result, and ran on a coarser k-mesh. Its energy is corrected to the usual mesh by the change that r²SCAN shows between the two, which in a metal leaves it uncertain by 5 to 20 meV per atom."], "values": {"volume_Å3_per_atom": 10.23, "density_g_per_cm3": 8.92, "formation_energy_eV_per_atom": -0.318, "band_gap_eV": 0.0, "magnetic_order": "none"}, "structure": {"cell": {"a": 5.783, "c": 5.651}, "sites": [["Mo", "2a", 0, 0, 0], ["Mo", "6c", 0.484, 0.516, 0.0057], ["N", "2b", "1/3", "2/3", 0.7295], ["N", "6c", 0.1666, 0.8334, 0.2617]], "relaxed_in": "B3LYP", "starting_structure": "a measured one from the Crystallography Open Database", "before_relaxation": {"space_group": "P6_3mc", "cell": {"a": 5.737, "c": 5.619}, "sites": [["Mo", "2a", 0, 0, 0], ["Mo", "6c", 0.4885, 0.5115, 0], ["N", "2b", "1/3", "2/3", 0.73], ["N", "6c", 0.1676, 0.8324, 0.2575]]}}, "measured": ["Measured at an unlisted temperature: a = 5.737 Å and c = 5.619 Å (Bull et al., Journal of Solid State Chemistry 177, 1488, 2004; COD 1532798). The relaxed volume is 2.2% larger. In the measured cell, the relaxed fractional coordinates put every atom within 0.05 Å of its measured place."], "notes_on_the_results": {"notes": ["Relaxed MoN: space group P6_3mc, 16 atoms in the primitive cell, 10.23 Å³ per atom, 8.92 g/cm³", "Neighbours: Mo1 has 6 N (3 at 2.14 and 3 at 2.23 Å) and 8 Mo (2 at 2.83 and 6 at 2.90 Å) [MoN₆ octahedron, angles 81 to 97°]. Mo2 has 6 N at 2.15 to 2.23 Å and 8 Mo at 2.61 to 3.17 Å [MoN₆ octahedron, angles 81 to 105°]. N1 has 6 Mo (3 at 2.17 and 3 at 2.22 Å). N2 has 6 Mo (1 at 2.14, 2 at 2.15 and 3 at 2.23 Å).", "Formation energy: −0.318 eV per atom, from bcc Mo (space group Im-3m) and N₂ molecules.", "Magnetism: no moments. No lower state with moments came from a search in r²SCAN, or from a start with high spins in B3LYP. B3LYP wasn't started with opposed spins, with which it often opens a gap in a salt whose d levels are partly filled. So such a state may lie lower.", "r²SCAN had relaxed the crystal to 10.04 Å³ per atom.", "Band gap (B3LYP): none, so it is a metal."]}, "run_times": {"this_calculation": ["r²SCAN single point, 6 runs (16 atoms): from 6 s (252 k-points, light settings) to 37 s (9×9×9 k-mesh) on 4 vCPUs, summing to 1.9 min.", "r²SCAN relaxation (16 atoms, 7×7×7 k-mesh, 8 steps): 8 s on 16 vCPUs (AMD EPYC 9R45).", "r²SCAN relaxation (16 atoms, 9×9×9 k-mesh, 8 steps): 49 s on 4 vCPUs (Intel Xeon 6975P-C).", "r²SCAN+U single point, 4 runs (16 atoms, spin-polarised): from 27 s (4×4×4 k-mesh) to 74 s (252 k-points, light settings) on 4 vCPUs (AMD EPYC), summing to 3.5 min.", "r²SCAN+U single point, 3 runs (32 atoms, spin-polarised, light settings): from 78 s (126 k-points) to 13 min (144 k-points) on 16 vCPUs, summing to 18 min.", "r²SCAN+U single point, 10 runs (16 atoms): from 8 s (252 k-points, light settings) to 22 s (252 k-points, spin-polarised, light settings) on 4 vCPUs (AMD EPYC), summing to 2.4 min.", "r²SCAN+U single point, 3 runs (spin-polarised): from 20 s (32 atoms, 144 k-points, light settings) to 63 s (16 atoms, 9×9×9 k-mesh) on 16 vCPUs (AMD EPYC), summing to 1.9 min.", "r²SCAN+U search for the lowest filling of the orbitals (16 atoms, 3×3×3 k-mesh, spin-polarised, light settings): 2.0 min on 4 vCPUs (AMD EPYC).", "B3LYP single point, 4 runs (16 atoms, 5×5×5 k-mesh): from 67 s to 20 min (spin-polarised) on 16 vCPUs, summing to 25 min.", "PBEsol+U single point (16 atoms, 3×3×3 k-mesh, spin-polarised): 8 s on 4 vCPUs (AMD EPYC).", "PBEsol+U search for the lowest filling of the orbitals (16 atoms, 3×3×3 k-mesh, spin-polarised, light settings): 2.2 min on 4 vCPUs (AMD EPYC).", "PBEsol+U single point, 5 runs (16 atoms, 3×3×3 k-mesh, spin-polarised): 8 to 16 s each on 4 vCPUs (AMD EPYC), summing to 65 s.", "B3LYP relaxation (16 atoms, 5×5×5 k-mesh, 6 steps): 4.3 min on 16 vCPUs (AMD EPYC).", "Together these used 14 vCPU-hours."]}}